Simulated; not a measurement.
{"formula": "AlSb", "space_group": "F-43m", "property": "the gap, split-off energies, and Rashba and valley splittings of an insulator", "method": {"name": "a study of the band edges with spin–orbit coupling, starting from the crystal as relaxed in r²SCAN+rVV10", "program": "dft", "settings": {"functional": "r2SCAN"}, "run_in": "r²SCAN with spin–orbit coupling", "as_run": ["The DFT code calculated the crystal again in r²SCAN with spin–orbit coupling, self-consistently and with no atom moved."], "in_general": "The DFT code finds the band edges self-consistently with spin–orbit coupling, on the ground state's structure. A Rashba or other linear coefficient is half the slope at which the spins' branches part, from where time reversal joins them. In r²SCAN, split-off energies lie typically 5% under the measurements in Carrier and Wei (arXiv:cond-mat/0403409). One giant Rashba splitting matches Sakano's photoemission (arXiv:1205.3005). The gaps are too narrow. The DFT code gives the levels and spins. Our own scripts take their differences and slopes, and take the crystal field out of a split-off energy by Hopfield's model."}, "notes": ["The DFT code calculated the crystal again in r²SCAN with spin–orbit coupling, self-consistently and with no atom moved."], "values": {"band_gap_with_spin–orbit_coupling_in_r²SCAN_in_eV": 1.28, "split-off_energy_of_the_valence_edge_in_r²SCAN_in_eV": 0.66, "spin_splitting_at_the_valence_edge_in_r²SCAN_in_meV": 0, "linear_coefficient_of_the_valence_edge's_spin_splitting_in_r²SCAN_in_eV_Å": null, "share_of_Rashba's_pattern_in_the_valence_edge's_spins_in_r²SCAN_in_%": null, "share_of_the_valence_edge's_spins_on_one_axis_in_r²SCAN_in_%": null, "overall_share_of_the_valence_edge's_spins_on_one_axis_in_r²SCAN_in_%": null, "split-off_energy_of_the_conduction_edge_in_r²SCAN_in_eV": null, "spin_splitting_at_the_conduction_edge_in_r²SCAN_in_meV": 1, "linear_coefficient_of_the_conduction_edge's_spin_splitting_in_r²SCAN_in_eV_Å": null, "share_of_Rashba's_pattern_in_the_conduction_edge's_spins_in_r²SCAN_in_%": null, "share_of_the_conduction_edge's_spins_on_one_axis_in_r²SCAN_in_%": null, "overall_share_of_the_conduction_edge's_spins_on_one_axis_in_r²SCAN_in_%": null, "valley_splitting_of_the_valence_edge_in_r²SCAN_in_meV": 0}, "structure": {"cell": {"a": 6.159}, "sites": [["Al", "4a", 0, 0, 0], ["Sb", "4c", 0.25, 0.25, 0.25]], "relaxed_in": "r²SCAN+rVV10", "starting_structure": "a measured one from the Crystallography Open Database"}, "notes_on_the_results": {"notes": ["Band gap with the coupling: 1.28 eV, indirect, from Γ to a point near k = (0.88, 0, 0), against 1.49 eV without it. Here k is in the reciprocal axes of the conventional cell.", "Without the coupling, the valence edge at Γ is a threefold level. With it, the edge there is fourfold, counting spins, and a twofold level lies 660 meV lower, which is the split-off energy.", "Without the coupling, the conduction edge isn't a threefold level that lies clear of the other bands, so it gets no split-off energy.", "Spins at the valence edge: the band's two branches lie within 1 meV of each other. At Γ the level is fourfold, or nearly, so no one linear coefficient describes it.", "Spins at the conduction edge: the band's two branches lie within 1 meV of each other. The edge lies 0.125 Å⁻¹ from X, where time reversal makes them meet, and 20 meV lower than the band there. That is more than the splitting, so the edge has been moved by something else, and no linear coefficient describes it."]}, "run_times": {"this_calculation": ["r²SCAN single point, 2 runs (2 atoms): 1 s (6×6×6 k-mesh) and 1 s (9×9×9 k-mesh) on 4 vCPUs (Intel Xeon).", "r²SCAN single point with band energies, 2 runs (2 atoms, 6×6×6 k-mesh): 2 s (bands at 46 k-points) and 2 s (bands at 19 k-points) on 4 vCPUs (Intel Xeon).", "r²SCAN+SOC single point with band energies (2 atoms, 6×6×6 k-mesh, with a search for the band edges over many further k-points): 8 s on 4 vCPUs (Intel Xeon).", "Together these used 56 vCPU-seconds."]}}